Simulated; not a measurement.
{"formula": "TaCoSi", "space_group": "Pnma", "property": "surface energy and work function", "of": {"face": "(2 1 0)", "termination": "Si, with Ta at 0.21 Å beneath it as cut"}, "method": {"name": "r²SCAN on a slab", "program": "dft", "known_error": "In our r²SCAN tests, work functions were 0.2 eV too low on average and up to 0.7 (37 faces of 16 crystals), and five elements' mean surface energies within 21% of measurement; compounds' are untested."}, "notes": ["The slab has no spin, so any moment that Co would take up at the face is left out.", "The surface stress is rough: in our test on one face of a metal, it went from 0.8 to 1.9 N/m with the mesh and the thickness.", "The slab is bare and stoichiometric. A learned potential (PET-OMat) chose its cut and starting positions, from which r²SCAN relaxed it. A reconstruction may have been missed, and no other thickness was tried.", "The values leave out spin–orbit coupling."], "structure": {"cell": {"a": 6.179, "b": 3.63, "c": 6.973}, "sites": [["Ta", "4c", 0.0193, 0.25, 0.1798], ["Co", "4c", 0.1404, 0.25, 0.564], ["Si", "4c", 0.2756, 0.25, 0.883]], "relaxed_in": "r²SCAN", "starting_structure": "a calculated one from the Materials Project", "slab": {"atoms": 60, "thickness_A": 11.8, "surface_cell": {"a": 6.97, "b": 9.53, "gamma": 90.0}}}, "values": {"surface_energy_J_per_m2": 2.76, "work_function_eV": 4.67, "tensile_surface_stress_averaged_over_directions_N_per_m": 2.9, "outer_atoms_move_out_from_slab_middle_A": {"Si": 0.07}}, "ground_state": {"method": "r²SCAN", "program": "dft", "energy_above_hull_meV_per_atom": 0, "magnetic_order": "none"}, "notes_on_the_results": {"notes": ["The cut breaks 18.1 Ta–Co (2.73 to 2.89 Å), 12.0 Co–Si (2.27 to 2.28 Å), 12.0 Ta–Si (2.61 to 2.63 Å), 9.0 Ta–Ta (3.11 to 3.24 Å) and 3.0 Co–Co (2.66 Å) bonds per nm², for the two new faces together."]}, "run_times": {"this_property": ["The learned potential PET-OMat, first guess at the structure, which DFT may not use (12 atoms): 7 s on 4 vCPUs (Intel Xeon).", "The learned potential PET-OMat, screening and relaxations of candidate slabs, 3 runs (at most 112 atoms): from 41 s (1 face) to 2.6 min (13 faces) on 16 vCPUs, summing to 4.0 min.", "r²SCAN relaxation in a fixed cell, 3 runs (cell with vacuum): from 25 s (24 atoms, 60 k-points, 5 steps) to 74 s (60 atoms, 24 k-points, 5 steps) on 16 vCPUs (AMD EPYC), summing to 2.7 min.", "r²SCAN single point, 6 runs: from 18 s (12 atoms, 1,320 k-points) to 72 s (60 atoms, 48 k-points, cell with vacuum) on 16 vCPUs (AMD EPYC), summing to 3.6 min.", "Together these used 2.7 vCPU-hours.", "These runs were for 3 cuts of its faces together."]}}